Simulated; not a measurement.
{"formula": "SrCa7Mn5Ti3O22", "space_group": "P1", "property": "Bader charges", "method": {"name": "r²SCAN+U (U = 1.7 eV on Mn and 1.4 eV on Ti), with Bader's analysis of the density", "program": "our DFT code", "known_error": "In our tests on over 100 crystals, our DFT code's and VASP's mean charges of an element differed by 0.01 e in the median, and by about 0.3 e at most, in perchlorates, where our DFT code's match a calculation with all the electrons."}, "notes": ["Sites are numbered by element in the order of the structure's list, and are given only where an element's atoms differ by 0.05 e or more.", "A Bader charge is not an oxidation state: in a salt it's usually smaller, and in an alloy it also counts how the atoms share the space.", "Our own script averages the atoms' charges, and gives any maximum of the density on a bond between two like atoms of a non-metal or metalloid to those atoms.", "The remaining notes are on the crystal's structure and ground state.", "In our tests on oxides, the gap in r²SCAN with a U missed measured ones by 0.5 eV on average, and was about as often too wide as too narrow.", "r²SCAN+U can choose the wrong magnetic order, or give one to a crystal that really has none."], "caution": "The crystal's structure or ground state is in some doubt; see the notes after the results.", "values": {"mean_charges_e": {"Sr": 1.59, "Ca": 1.6, "Mn": 1.81, "Ti": 2.31, "O": -1.31}, "charges_of_unlike_sites_e": {"Mn1": 1.83, "Mn2": 1.68, "Mn3": 1.7, "Mn4": 1.99, "Mn5": 1.84, "Ti1": 2.29, "Ti2": 2.28, "Ti3": 2.36, "O1": -1.33, "O2": -1.29, "O3": -1.34, "O4": -1.32, "O5": -1.28, "O6": -1.36, "O7": -1.28, "O8": -1.3, "O9": -1.3, "O10": -1.34, "O11": -1.33, "O12": -1.33, "O13": -1.3, "O14": -1.29, "O15": -1.28, "O16": -1.35, "O17": -1.29, "O18": -1.31, "O19": -1.24, "O20": -1.31, "O21": -1.31, "O22": -1.26}, "mean_basin_volumes_Å3": {"Sr": 15.6, "Ca": 11.7, "Mn": 8.4, "Ti": 7.2, "O": 13.0}}, "structure": {"cell": {"a": 7.619, "b": 7.714, "c": 7.616, "alpha": 89.3, "beta": 89.56, "gamma": 89.99}, "sites": [["Sr", "1a", -0.0004, -0.0119, -0.0072], ["Ca", "1a", 0.0095, 0.9478, 0.5035], ["Ca", "1a", 0.5098, 0.4701, 0.9501], ["Ca", "1a", 0.5206, 0.498, 0.478], ["Ca", "1a", 0.5193, 0.9777, 0.4582], ["Ca", "1a", 0.519, 0.9743, 0.9768], ["Ca", "1a", 0.9714, 0.4613, 0.9707], ["Ca", "1a", 0.9836, 0.4415, 0.5077], ["Mn", "1a", 0.2685, 0.1972, 0.7303], ["Mn", "1a", 0.7537, 0.217, 0.7284], ["Mn", "1a", 0.7569, 0.7128, 0.7325], ["Mn", "1a", 0.7561, 0.2301, 0.2375], ["Mn", "1a", 0.7625, 0.7364, 0.2338], ["Ti", "1a", 0.2516, 0.6914, 0.2327], ["Ti", "1a", 0.2569, 0.2401, 0.2459], ["Ti", "1a", 0.2622, 0.7122, 0.7316], ["O", "1a", 0.0038, 0.6853, 0.6978], ["O", "1a", 0.0043, 0.231, 0.2002], ["O", "1a", 0.0094, 0.2352, 0.7545], ["O", "1a", 0.0433, 0.8064, 0.2515], ["O", "1a", 0.2245, 0.9485, 0.7663], ["O", "1a", 0.2261, 0.6351, 0.9908], ["O", "1a", 0.2313, 0.4675, 0.3159], ["O", "1a", 0.2438, 0.1135, 0.4458], ["O", "1a", 0.3022, 0.7398, 0.4922], ["O", "1a", 0.2993, 0.1775, 0.0176], ["O", "1a", 0.3063, 0.4392, 0.7036], ["O", "1a", 0.4807, 0.7554, 0.1975], ["O", "1a", 0.5127, 0.7386, 0.779], ["O", "1a", 0.5146, 0.2601, 0.2812], ["O", "1a", 0.5207, 0.1403, 0.7134], ["O", "1a", 0.7212, 0.4642, 0.703], ["O", "1a", 0.7258, 0.2491, 0.9836], ["O", "1a", 0.7326, 0.7638, 0.4854], ["O", "1a", 0.7283, 0.9908, 0.2042], ["O", "1a", 0.7825, 0.4853, 0.268], ["O", "1a", 0.7934, 0.7149, 0.9833], ["O", "1a", 0.7999, 0.1782, 0.4849]], "relaxed_in": "r²SCAN+U (U = 1.7 eV on Mn and 1.4 eV on Ti)", "starting_structure": "a calculated one from the Alexandria database"}, "ground_state": {"method": "r²SCAN+U", "program": "our DFT code", "energy_above_hull_meV_per_atom": 94, "magnetic_order": "ferrimagnetic"}, "notes_on_the_results": {"notes": ["The remaining notes are on the crystal's structure and ground state.", "Against the structure on which the magnetic orders were first compared, the lowest one's relaxation strains the crystal by up to 1.3% and shifts atoms by up to 0.09 Å."]}, "run_times": {"this_property": ["Our DFT code, r²SCAN+U single point with Bader charges (38 atoms, 96 k-points, spin-polarised): 4.0 min on 16 vCPUs (AMD EPYC)."]}}